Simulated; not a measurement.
{"formula": "GaCrSnO6", "space_group": "P4_2nm", "property": "magnetic ground state among collinear orders", "method": {"name": "r²SCAN", "program": "dft", "known_error": "On insulators without a U in our tests, it told rightly whether a magnet has a net moment or is an antiferromagnet in 124 of 135, missed measured ordered moments by 0.4 μB on average, and gave an order to 9 of 22 that really have none. Its competing phases and elements may have used any of our builds. Put on one zero, their energies agreed within 0.13 meV per atom in nine of ten, but about one magnetic run in fifty ended in another state."}, "notes": ["The moments are spins alone, and a site's is that within a sphere whose radius is about 0.4 of its atom's shortest bond.", "A label such as O1 counts that element's sites, in the structure's order.", "The values with spin–orbit coupling rest on a further run, with no atom moved and the spins started along c. All the others leave it out."], "caution": "Some of these results are doubtful; see the notes after them.", "structure": {"cell": {"a": 4.545, "c": 9.065}, "sites": [["Ga", "2a", 0, 0, 0], ["Cr", "2a", 0, 0, 0.3329], ["Sn", "2a", 0, 0, 0.6664], ["O", "4c", 0.185, 0.185, 0.1729], ["O", "4c", 0.1961, 0.1961, 0.4871], ["O", "4c", 0.2122, 0.2122, 0.8377]], "relaxed_in": "r²SCAN", "starting_structure": "a calculated one from the Alexandria database"}, "values": {"magnetic_order": "antiferromagnetic", "kind_of_order_is_decided_in_this_method": true, "net_moment_μB_per_formula_unit": 0.0, "site_moments_μB": {"Cr": [1.02, -1.02], "O1": [0.03, -0.03], "O2": [0.04, -0.04], "O3": [0.06, -0.06]}, "with_spin_orbit": {"sizes_of_spin_moments_μB": {"Cr": 1.02}}, "without_it_on_the_same_k_points": {"sizes_of_spin_moments_μB": {"Cr": 1.02}}, "list_of_orders": [{"order": "the ground state's order (spins opposed in none of the Cr–Cr pairs at 4.54 Å and all at 5.56 Å)", "energy_meV_per_magnetic_atom": -3.0}, {"order": "spins opposed in none of the Cr–Cr pairs at 4.54 Å and half at 5.56 Å", "energy_meV_per_magnetic_atom": -1.4}, {"order": "parallel spins", "energy_meV_per_magnetic_atom": 0}, {"order": "spins opposed in half of the Cr–Cr pairs at 4.54 Å and half at 5.56 Å", "energy_meV_per_magnetic_atom": 1.0}, {"order": "spins opposed in all of the Cr–Cr pairs at 4.54 Å and half at 5.56 Å", "energy_meV_per_magnetic_atom": 1.7}]}, "ground_state": {"method": "r²SCAN", "program": "dft", "energy_above_hull_meV_per_atom": 123}, "notes_on_the_results": {"notes": ["By their coarse meshes of k-points, the list's energies can be several meV off.", "In r²SCAN+U the crystal comes out ferromagnetic instead.", "Spins are parallel out to 4.54 Å, and opposed in all of the Cr–Cr pairs at 5.56 Å and in none at 6.43 Å. The spins form alternating (001) layers, 4.5 Å apart.", "This is the lowest state found from 13 collinear starts. The list's distances and energies, per Cr, are from rougher runs with fewer k-points, on the structure relaxed from parallel spins. With the full k-points, and relaxed only where that promised a gain, this state lies 3.0 meV per Cr below parallel spins. Relaxing this order promised next to no gain, so its structure is the one to which the parallel start relaxed. The list leaves out the state without moments, which lies at +621.", "Without a U, the gap in r²SCAN of a compound with moments on an open d shell can be several times too narrow."]}}